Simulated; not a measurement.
{"formula": "CaGa2O4", "space_group": "Pna2_1", "property": "point defect", "of": {"defect": "interstitial Ca"}, "method": {"name": "r²SCAN supercell at one k-point, searched from several starting structures in PBEsol, corrected for its size, and set against HSE06's band edges", "program": "VASP 6.6.1, with our DFT code for the band edges and the permittivity, and pydefect 0.10.1 for the correction", "known_error": "This sort of defect wasn't checked systematically, but donors' levels deeper than 0.1 eV were 0.4 eV from measured ones on average, and anion vacancies' 0.6 eV; formation energies were 0.5 eV off for Schottky and Frenkel pairs, nearly all in halides, and a like calculation of neutral oxygen vacancies was 0.8 eV off."}, "notes": ["Charges from +2 to 0 were calculated, in a supercell of 112 atoms whose images lie 12.0 Å apart. There, at one mean-value k-point, away from Γ, VASP relaxed six defect structures with PBEsol, and then, with r²SCAN, the best at each charge that the defect held. A relaxation stops, often at its first step in the second functional, once it is predicted to gain under 4 meV more in the first or 8 meV in the second, and that gain is counted. One that runs out of steps may have up to 50 meV left. The size correction (after Kumagai and Oba) uses a static permittivity of 10.7 to 12.6 by axis.", "Only its likeliest places were calculated, so a lower one may have been missed. Only the nearest neighbours are listed, so longer bonds may be left out. HSE06 often makes so wide a gap too narrow, by a few tenths of an eV or, in the widest, by over 2 eV, so levels may lie further from one edge or both than is given, and one just inside the true gap may be missed. The edges' error also passes into the formation energies of charged states, and of those with a shallow or localised carrier.", "The remaining notes are on the crystal's structure and ground state.", "The gap in r²SCAN is typically 20 to 30% too narrow, by our tests."], "caution": "Some of these results are doubtful; see the notes after them.", "structure": {"cell": {"a": 10.329, "b": 7.727, "c": 9.133}, "sites": [["Ca", "4a", 0.1144, 0.0027, 0], ["Ca", "4a", 0.1796, 0.4933, 0.0482], ["Ga", "4a", 0.094, 0.6853, 0.6717], ["Ga", "4a", 0.1166, 0.2838, 0.6729], ["Ga", "4a", 0.129, 0.6917, 0.3448], ["Ga", "4a", 0.1517, 0.2399, 0.3458], ["O", "4a", 0.0314, 0.4764, 0.6081], ["O", "4a", 0.0423, 0.2404, 0.8529], ["O", "4a", 0.047, 0.1729, 0.1944], ["O", "4a", 0.0921, 0.1338, 0.5157], ["O", "4a", 0.1798, 0.6578, 0.8443], ["O", "4a", 0.1974, 0.4706, 0.3193], ["O", "4a", 0.2058, 0.7455, 0.5223], ["O", "4a", 0.2037, 0.7946, 0.1789]], "relaxed_in": "r²SCAN", "starting_structure": "a measured one from the Crystallography Open Database"}, "values": {"host_band_gap_eV": 4.87, "stable_charges": [2, 1, 0], "further_charges_may_be_stable": true, "transition_levels": [{"charges": "+2/+1", "above_valence_band_eV": 4.72, "below_conduction_band_eV": 0.15, "kind": "shallow donor"}, {"charges": "+1/0", "above_valence_band_eV": 4.83, "below_conduction_band_eV": 0.04, "kind": "shallow donor"}], "formation_energy_with_fermi_level_at_valence_band_top_eV": {"+2": -4.38, "+1": 0.34, "0": 5.17}, "formation_energy_with_fermi_level_in_mid_gap_eV": 0.49, "growth_for_these_energies": {"favours_the_defect": "most", "chemical_potentials_from_elements_at_0_K_eV": {"Ca": -3.25}, "in_equilibrium_with": ["solid Ca₃Ga₄O₉ from the Materials Project", "solid GaO from our own calculations"]}, "opposite_growth": {"chemical_potentials_from_elements_at_0_K_eV": {"Ca": -5.66}, "in_equilibrium_with": ["O₂ gas at 1000 K and 1 bar", "solid CaGa₄O₇ from the Materials Project"], "adds_to_formation_energy_eV": 2.41}}, "ground_state": {"method": "r²SCAN", "program": "our DFT code", "energy_above_hull_meV_per_atom": 0, "magnetic_order": "none"}, "notes_on_the_results": {"notes": ["Aligned by the mean electrostatic potential, HSE06's valence-band top lies 0.78 eV below r²SCAN's, and its conduction-band bottom 0.34 eV above r²SCAN's, whose gap is 3.75 eV with the supercell's settings. Unless it is said below, a deep level stays put while those edges move, so its depth changes by that edge's shift.", "The level (+2/+1) is shallow: no deeper state of its electron was found by a search that began in PBEsol, and a hydrogen-like model with a calculated band mass of 0.37 free-electron masses binds it by roughly 0.15 eV. The level (+1/0) is shallow: no deeper state of its electron was found by a search that began in PBEsol, and a hydrogen-like model with a calculated band mass of 0.37 free-electron masses binds it by roughly 0.038 eV.", "At a charge of +2, it has 5 O at 2.19 to 2.51 Å.", "From its element at 0 K, whatever else that would form, it costs 3.25 eV less.", "No run was made at a negative charge, since the search stops where PBEsol shows no level of the defect's own for more electrons, so such a state isn't ruled out.", "O₂ is taken as no richer than at 1000 K and 1 bar, and all else is at 0 K. With the Fermi level less than 2.19 eV above the valence-band top its energy is below zero, so it would form until it had pushed the Fermi level back."]}, "run_times": {"this_property": ["Our DFT code, r²SCAN single point (56 atoms, 3×3×3 k-mesh): 32 s on 4 vCPUs (AMD EPYC 9R05).", "Our DFT code, HSE06 single point (56 atoms, 8 k-points): 94 s on 32 vCPUs (AMD EPYC).", "Our DFT code, r²SCAN single point with band energies (56 atoms, 36 k-points, bands at 4 k-points): 30 s on 16 vCPUs (Intel Xeon).", "Our DFT code, r²SCAN DFPT Γ-point phonons, permittivity and Born charges with their ground state (56 atoms, 3×3×3 k-mesh, further k-points of its own for the field's response): 15 min on 16 vCPUs (Intel Xeon).", "pydefect, finite-size charge corrections, 5 runs: 2 to 3 s each on 4 vCPUs, summing to 12 s.", "Its runs, timed or not, include those on the perfect crystal, and any on an element, but not those behind its hull of competing phases."]}}